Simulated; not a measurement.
{"step": "AlH(Cp)* → AlH* + (Cp)*", "abbreviations": {"Cp": "cyclopentadienyl, C5H5"}, "face": "NiAl(100)", "about": "Part of a network of reactions for the thermal atomic layer deposition of NiAl on itself. The slab was cut from the crystal at rev-vdW-DF2's lattice (a = 2.881 Å), and is 8.6 Å thick, with its lowest 57% of atoms held and Al outermost. In rev-vdW-DF2 its surface energy is 26% above that of the lowest face that was tried, (110), at chemical potentials midway between those of the film's equilibria with its two neighbouring solids. In rev-vdW-DF2's tests of this slab with Cl, CO and an adatom, a finer k-mesh than the energies' moved an energy of adsorption by up to 0.02 eV (1.4%), a wider cell (where the site was the same) by 0.007 eV (0.4%), and more held layers by 0.03 eV (1.9%), where the percentages are of those energies' mean size.", "method": "Plane-wave PAW DFT in our DFT code. rev-vdW-DF2 made the structures and vibrations, from starts that learned potentials proposed, and r²SCAN+rVV10, optB88-vdW and RPBE are single points on those structures. optB88-vdW is close kin to rev-vdW-DF2, so their agreement shows little, and RPBE has no dispersion, so it binds large fragments too weakly. A star marks what is adsorbed. Each fragment is alone in its cell on a clean face, where a film that grows is crowded and rough. Energies are electronic, with no zero-point energy unless they say so. The slab is Al48Ni36, with its lowest 48 atoms held, in a cell of 1.00 nm² by 25 Å, with a dipole correction. Its k-mesh is 2×2 shifted for structures and 3×3 shifted for energies, which are extrapolated from a Gaussian smearing of 0.2 eV. Each energy had a search for lower electronic states. rev-vdW-DF2's also tested for a magnet, and the other methods have spin only where it found one. Wavenumbers are with the slab held still, so by the reduced mass the stretch of a bond to one of its atoms is too low, by up to about half where that atom is much the lighter. Reactants and products are each at their lowest found, and apart, from runs that aren't among those timed here. Atoms count as bonded within 1.22 times the sum of their covalent radii plus 0.1 Å, and hollows of different stacking aren't told apart.", "search": "The learned potential PET-MAD began 32 scans, and refined the lowest, which it also tried at 24 other places. Another learned potential climbed from 32 copies of the lowest tops. A second search began from a low pose of AlH(Cp)* that DFT had relaxed. DFT tried 3 of the lowest paths, and a lower one may exist. Moves between sites and conformers are taken to be faster than the step. One calculator jumped between all these structures, which is the likely cause of any warning on its trajectory's energy.", "known_errors": ["Against 15 barriers of small molecules on Ru, Rh, Ir and NiAl, derived from measurements (three are those of functionals that match molecular beams, one of them RPBE), the mean absolute error was 0.41 eV (46% of the mean size) in rev-vdW-DF2, 0.50 (55%) in r²SCAN+rVV10, 0.35 (39%) in optB88-vdW and 0.16 (18%) in RPBE. On average rev-vdW-DF2 put the 7 from the gas 0.56 eV (77%) too low, the 5 splittings on the surface 0.29 eV (31%) too low and the 3 recombinations 0.28 eV (22%) too high. In rev-vdW-DF2, 29 differences between them of over 0.2 eV (0.87 on average) were 58% off, and 86% had the right sign. So rev-vdW-DF2 missed our pass mark (0.2 eV and 25%, with differences under 50% off and 85% right in sign). RPBE met it. Trends between faces are barely tested. No measured case had a halogen, a precursor or a large ligand, or was on Mo or a silicide.", "In all 26 whole reactions that were checked against tabulated enthalpies (of metal halides, carbonyls and RuO₄), all four methods put the way from the gaseous precursor to the film too far uphill, by a mean 1.6 to 1.9 eV a molecule (47% to 57% of the mean size). Their spread doesn't show this error, and how it's shared among the steps is unknown.", "A random 162 steps were searched again on PET-MAD alone, about three times as hard and from another seed. In rev-vdW-DF2 its top was over 0.1 eV lower (about 14% of a typical barrier) in 24, and that much higher in 11. Only 10 of the lower ones were converged saddles that lead to the products, and those were at most 0.5 eV lower.", "As a test of the program alone, VASP made r²SCAN+rVV10 single points on the same structures for 1099 steps of smaller fragments without spin. Its barriers differed from our DFT code's by a mean 0.004 eV (0.6% of their mean size), and by at most 0.03."], "outcome": "On the lowest proposed path DFT found no saddle, and its start relaxed straight to the products. The top is no stationary point: DFT relaxed it with its reacting coordinates held where PET-MAD's path was highest, and with springs on any other bond within the adsorbate that was about to part.", "reaction_energy_eV": {"rev-vdW-DF2": -0.63, "r²SCAN+rVV10": -0.66, "optB88-vdW": -0.65, "RPBE": -0.92, "range": "0.29 eV, 41% of their mean size (0.03 eV without RPBE)", "signs": "agree"}, "in_rev-vdW-DF2": {"apart": {"AlH(Cp)*": "Al to 4 Al; C to 1 Al (×4); H to 1 Al", "AlH*": "Al to 4 Al", "(Cp)*": "C to 1 Al (×5)"}, "along_the_path": {"top": {"eV_against_the_top_on_the_structures_mesh": 0.0, "parting_Al1–C8_Å": 2.62, "bonded": "Al to 4 Al; C to 1 Al (×4)"}, "after": {"eV_against_the_top_on_the_structures_mesh": -1.05, "parting_Al1–C8_Å": 5.13, "bonded": "Al to 4 Al; C to 1 Al (×5)"}}, "at_the_top": {"bonds_to_the_slab_Å": {"Al1–Al(s)": [2.58, 2.6, 3.02, 3.06], "C2–Al(s)": [2.22], "C6–Al(s)": [2.15], "C8–Al(s)": [2.08], "C10–Al(s)": [2.06]}, "own_bonds_Å": {"C2–C4": 1.4, "C4–C6": 1.42, "C6–C8": 1.55, "C2–C10": 1.54, "C8–C10": 1.59, "Al1–H12": 1.6}, "bader_charge_e": "not given, as its basins were doubtful", "work_function_eV": {"clean": 4.22, "with_it": 4.12}, "largest_move_of_a_slab_atom_Å": 0.12, "wavenumbers_cm-1": "54 63 127 152 182 244 254 277 368 406 519 541 562 624 712 740 790 810 870 902 938 973 1027 1041 1051 1169 1209 1234 1322 1406 1813 2855 2858 3025 3050 3073", "structure_Å": "Al1 0.00 0.00 1.94; C2 4.00 -1.17 2.05; H3 4.77 -0.52 2.49; C4 3.98 -2.55 2.30; H5 4.87 -3.12 2.60; C6 2.73 -3.15 2.00; H7 2.45 -4.07 2.52; C8 1.68 -2.01 1.90; H9 1.05 -2.06 2.81; C10 2.55 -0.67 1.90; H11 2.32 -0.04 2.78; H12 0.11 -0.06 3.53; Al(s) 0.78 -2.22 0.04; Al(s) 0.02 1.81 0.07; Al(s) 2.39 0.20 0.04; Al(s) -1.63 -0.66 0.05; Al(s) 4.79 -1.40 -0.01; Al(s) 3.18 -3.82 0.01"}}, "notes": ["Another path has a saddle in rev-vdW-DF2, at +0.26 eV from this top."], "notes_on_the_results": {"doubts": ["AlH(Cp)* has a ring that lies on the slab, and holds its Al by only one carbon, so it's well on the way to splitting."]}, "run_times": ["a search for a fragment's poses with the learned potential PET-MAD (96 atoms): 1,005 s on 16 vCPUs (Intel Xeon).", "a search for a step's saddles with the learned potential PET-MAD, 2 runs (96 atoms): 673 to 694 s each on 16 vCPUs (AMD EPYC, Intel Xeon).", "rev-vdW-DF2 search for a saddle and its ends in our DFT code, with the learned potential PET-MAD choosing the steps, 3 runs (96 atoms): 603 to 708 s each on 16 vCPUs (AMD EPYC, Intel Xeon).", "rev-vdW-DF2 relaxation of a slab in our DFT code (84 atoms): 53 s on 16 vCPUs (Intel Xeon).", "rev-vdW-DF2 single point on a slab in our DFT code, with a search for lower electronic states, 3 runs (84 to 96 atoms): 25 to 516 s each on 16 vCPUs (AMD EPYC, Intel Xeon).", "r²SCAN+rVV10 single point on a slab in our DFT code, with a search for lower electronic states, 2 runs (84 to 96 atoms): 124 to 214 s each on 16 vCPUs (AMD EPYC, Intel Xeon).", "optB88-vdW single point on a slab in our DFT code, with a search for lower electronic states, 2 runs (84 to 96 atoms): 37 to 54 s each on 16 vCPUs (AMD EPYC, Intel Xeon).", "RPBE single point on a slab in our DFT code, with a search for lower electronic states, 2 runs (84 to 96 atoms): 58 to 113 s each on 16 vCPUs (Intel Xeon).", "searches for saddles and their ends with a learned potential, and not DFT (96 atoms): 24 s on one shared H100.", "rev-vdW-DF2 force constants of an adsorbate by finite differences in our DFT code, 2 runs (96 atoms): 451 to 486 s each on 16 vCPUs (AMD EPYC)."]}